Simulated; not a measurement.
{"formula": "CrMoO3", "space_group": "R-3", "property": "electronic permittivity and Born charges", "method": {"name": "HSE06 perturbation theory, with the ions held, on the structure from r²SCAN+U (U = 1 eV on Cr and 2.7 eV on Mo), in its magnetic order", "program": "our DFT code", "known_error": "In our tests of HSE06 on 15 magnetic insulators, beside four in which it gave no value or didn't finish, the electronic permittivity was typically 6% from the measured one, and no crystal's mean error was much over 10%, except in two compounds of Eu, whose values were 20 and 51% too high, but no tested crystal had a moment on a 4d or 5d metal."}, "notes": ["The indices and the reflectance, at normal incidence, hold well below the gap and above the vibrations, and the polarisability is by Clausius and Mossotti's relation. A single permittivity is a mean over directions, and the single index and the reflectance follow from the mean electronic permittivity. The principal indices are listed lowest first, and the birefringence is their spread.", "Tensors have x along a and y in the plane of a and b, and a Born tensor is that of the atom at its site's listed position, with a row for each direction of the field.", "The structure's stability wasn't tested in HSE06.", "The remaining notes are on the crystal's structure and ground state.", "In r²SCAN+U, our DFT code puts Mo₂O₃, of which our lists have no measured sample, 0.2 eV per Mo below a mixture of Mo and MoO₂, with the metal at its fitted energy. VASP, whose U acts on other orbitals, puts it 0.1 eV above. So the energy of a reaction in which trivalent Mo changes its valence is unsure by a few tenths of an eV per Mo, which can bear on the energy above the hull.", "The gap in r²SCAN+U may be too narrow, but a U on Mo or W can also open a gap in a crystal that is really a metal.", "r²SCAN+U can choose the wrong magnetic order, or give one to a crystal that really has none."], "caution": "The crystal's structure or ground state is in some doubt; see the notes after the results.", "values": {"electronic_permittivity": 6.75, "refractive_index": 2.6, "principal_refractive_indices": [2.512, 2.639, 2.639], "birefringence": 0.127, "reflectance_below_the_gap": 0.197, "electronic_polarisability_Å3_per_formula_unit": 8.47, "electronic_permittivity_tensor": [[6.96, 0, 0], [0, 6.96, 0], [0, 0, 6.31]], "born_charges_e": [{"site": "Cr", "mean": 3.5, "tensor": [[3.37, -0.31, 0], [0.31, 3.37, 0], [0, 0, 3.77]]}, {"site": "Mo", "mean": 3.05, "tensor": [[3.04, 0.15, 0], [-0.15, 3.04, 0], [0, 0, 3.07]]}, {"site": "O", "mean": -2.18, "tensor": [[-2.0, 0.3, -0.84], [0.2, -2.27, -0.61], [-0.88, -0.6, -2.28]]}]}, "structure": {"cell": {"a": 5.094, "c": 14.424}, "sites": [["Cr", "6c", 0, 0, 0.1552], ["Mo", "6c", 0, 0, 0.3468], ["O", "18f", 0.0118, 0.3138, 0.7553]], "relaxed_in": "r²SCAN+U (U = 1 eV on Cr and 2.7 eV on Mo)", "starting_structure": "a calculated one from the Open Quantum Materials Database"}, "ground_state": {"method": "r²SCAN+U", "program": "our DFT code", "energy_above_hull_meV_per_atom": 2, "magnetic_order": "antiferromagnetic"}, "notes_on_the_results": {"notes": ["The remaining notes are on the crystal's structure and ground state.", "A U works against bonds between atoms of Mo or W, and favours moments in their place. In this crystal, atoms of Mo or W have moments, and their polyhedra share edges or faces. Not all such neighbours really bond. But if these do, their moments, their couplings and the gap may be false, and a form with shorter bonds may be more stable. An oxide may also seem much more stable than it is: of 36 with such moments, the U lowered the energy above the hull in 28, and by over 100 meV per atom in 11."]}, "run_times": {"this_property": ["Our DFT code, HSE06 single point (10 atoms, 50 k-points, spin-polarised): 20 s on 16 vCPUs (AMD EPYC).", "Our DFT code, HSE06 DFPT permittivity and Born charges with their ground state (10 atoms, 50 k-points, further k-points of its own for the field's response, spin-polarised): 2.1 min on 16 vCPUs (AMD EPYC).", "Together these used 39 vCPU-minutes."]}}